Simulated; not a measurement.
{"formula": "Cs2IrCl6", "space_group": "Fm-3m", "property": "orbital make-up of the electronic states", "method": {"name": "r²SCAN+rVV10, with Löwdin's projections of the states", "program": "our DFT code", "known_error": "In our tests on 61 crystals, our DFT code and VASP agreed within 0.05 eV on a centre and 1 point on a share nine times in ten, but another choice of orbitals often changes a share by 10 to 60% of itself, and typically moves a centre by 0.1 eV, or by 0.3 for an early metal's d and 0.7 for a metal's p."}, "notes": ["Our DFT code projects the states on free atoms' orbitals, made orthogonal by Löwdin's method, and our own script averages over energy, so counts and shares are approximate.", "The values leave out spin–orbit coupling.", "The remaining notes are on the crystal's structure and ground state.", "Without a U, the gap in r²SCAN+rVV10 of a compound with moments on an open d shell can be several times too narrow.", "The magnetic orders were compared without spin–orbit coupling, which is strong on Ir, and can change which is lowest.", "r²SCAN+rVV10 can choose the wrong magnetic order, or give one to a crystal that really has none."], "caution": "The crystal's structure or ground state is in some doubt; see the notes after the results.", "values": {"filled_shells": null, "shares_of_the_band_edges_percent": null}, "structure": {"cell": {"a": 10.111}, "sites": [["Cs", "8c", 0.25, 0.25, 0.25], ["Ir", "4a", 0, 0, 0], ["Cl", "24e", 0.231, 0, 0]], "relaxed_in": "r²SCAN+rVV10", "starting_structure": "a calculated one from the Materials Project"}, "ground_state": {"method": "r²SCAN+rVV10", "program": "our DFT code", "energy_above_hull_meV_per_atom": 0, "magnetic_order": "ferromagnetic", "kind_of_order_is_decided_in_this_method": false}, "notes_on_the_results": {"notes": ["A run for this analysis departs from the ground state's: the bands overlap by at least 0.14 eV where they had a gap of 0.12, though this report still divides filled states from empty ones at the valence-band top. So one of the two isn't converged, or they are in different states. For that reason its figures, which follow, don't count as the crystal's values. Filled states per atom, of the shells that this analysis covers, with their centre, and in brackets their mean energies around the 10% and the 90% mark: Cs 5p, 6.0 electrons at −6.78 eV (−6.93 to −6.07); Ir 5d, 7.6 electrons at −2.87 eV (−5.09 to −0.16); Cl 3p, 5.5 electrons at −2.59 eV (−4.94 to −1.08). Energies are from the valence-band top, and states are counted down to −12 eV, or −17 for Cs 5p and Cl 3p. A shell may have gaps between its marks, and a little weight in a distant band can pull either one far out.", "A run for this analysis departs from the ground state's: the bands overlap by at least 0.14 eV where they had a gap of 0.12, though this report still divides filled states from empty ones at the valence-band top. So one of the two isn't converged, or they are in different states. For that reason its figures, which follow, don't count as the crystal's values. States within 0.3 eV of the valence-band top: 57% Ir 5d and 41% Cl 3p. The highest filled state itself is 55% Ir 5d and 44% Cl 3p. States within 0.3 eV of the conduction-band bottom: 56% Ir 5d and 43% Cl 3p. The lowest empty state itself is 56% Ir 5d and 42% Cl 3p. The analysis covers only Ir 5d and Cl 3p, so any other shell, such as the s of Cs and Ir, counts among the other orbitals, however large its part. The other spin's edge lies 0.22 eV below the top and 1.99 eV above the bottom. The top and the bottom have the same spin.", "The remaining notes are on the crystal's structure and ground state.", "A distortion to a lower symmetry strains the crystal by up to 0.3%, which is averaged out in the structure that is given.", "Spin–orbit coupling takes the ground state's largest spin moment from 0.56 to 0.29 μB."]}, "run_times": {"this_property": ["Our DFT code, r²SCAN+rVV10 single point with density of states, 2 runs (9 atoms, 10×10×10 k-mesh for the density of states, spin-polarised): 36 s (5×5×5 k-mesh) and 44 s (7×7×7 k-mesh) on 16 vCPUs (AMD EPYC)."]}}